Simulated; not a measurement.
{"formula": "Y3Ga2", "space_group": "P4/mbm", "property": "relaxed structure and formation energy", "method": {"name": "r²SCAN", "program": "dft", "known_error": "On alloys and other crystals with few anions or none in our tests, it missed measured formation enthalpies by 0.05 eV per atom and volumes by 1.5% on average. Its competing phases and elements may have used any of our builds. Put on one zero, their energies agreed within 0.13 meV per atom in nine of ten, but about one magnetic run in fifty ended in another state."}, "notes": ["A learned potential took the relaxation's first steps, and DFT finished it. No distortion of lower symmetry was looked for, except any that an order of spins or orbitals brings, so the crystal may be unstable against one.", "The hull is built from a list of measured and predicted phases of these elements, in the same method. Most of those were relaxed by a learned potential and then loosely by DFT, which in a few left the potential's cell as it was.", "In our tests the cohesive energies of 22 transition metals missed by 0.4 eV per atom on average, and a compound carries its elements' errors in proportion.", "The states at the Fermi level are averaged over about 0.1 eV.", "A label such as Y1 counts that element's sites, in the structure's order.", "The formation energy is relative to hcp Y (ferromagnetic in r²SCAN, unlike the real metal; the moments lower that metal by about 40 meV per Y atom) and α-Ga."], "structure": {"cell": {"a": 7.697, "c": 4.287}, "sites": [["Y", "2a", 0, 0, 0], ["Y", "4h", 0.1752, 0.6752, 0.5], ["Ga", "4g", 0.3814, 0.8814, 0]], "relaxed_in": "r²SCAN", "before_relaxation": {"source": "a calculated one from the Alexandria database", "space_group": "P4/mbm", "cell": {"a": 7.708, "c": 4.299}, "sites": [["Y", "2a", 0, 0, 0], ["Y", "4h", 0.1746, 0.6746, 0.5], ["Ga", "4g", 0.3802, 0.8802, 0]]}}, "values": {"formation_energy_eV_per_atom": -0.623, "energy_above_hull_meV_per_atom": 30, "cohesive_energy_eV_per_atom": 4.23, "band_gap_eV": 0.0, "states_at_fermi_level_per_eV_per_atom": 0.77, "unenhanced_sommerfeld_coefficient_mJ_per_K2_per_mol_of_atoms": 1.81, "density_g_per_cm3": 5.31, "volume_Å3_per_atom": 25.4, "magnetic_order": "none", "dimensions_of_bonding": 3, "is_polar": false, "nearest_neighbours_Å": {"Ga–Ga": 2.58, "Y–Ga": 3.07}, "neighbours": {"Y1": "4 Ga at 3.07 Å and 8 Y at 3.56 Å [distorted cuboctahedron]", "Y2": "6 Ga (2 at 3.10 and 4 at 3.15 Å) and 4 Y at 3.56 Å", "Ga": "1 Ga at 2.58 Å and 8 Y (2 at 3.07, 2 at 3.10 and 4 at 3.15 Å)"}, "lowest_mixture_of_other_formulas": [{"formula": "Y5Ga3", "space_group": "P4/ncc", "share_of_atoms": 0.8, "formation_energy_eV_per_atom": -0.602, "structure_is_from": "the Materials Project"}, {"formula": "YGa", "space_group": "Cmcm", "share_of_atoms": 0.2, "formation_energy_eV_per_atom": -0.764, "structure_is_from": "the Materials Project"}], "energy_above_that_mixture_meV_per_atom": 12}, "notes_on_the_results": {"notes": ["The crystal lies 30 meV per atom above another structure of this formula, one from the Materials Project in space group I4/mcm. That structure has a formation energy of −0.653 eV per atom and 25.2 Å³ per atom, and is listed with 40 atoms in its primitive cell. On its own mesh of k-points, that structure's gap is zero in r²SCAN. The Materials Project or the COD lists a sample in that space group.", "The relaxed crystal is itself among the listed phases, one built by analogy with a form of Gd₃Ga₂.", "No lower state came from starting with parallel or opposed spins. The first, coarse run had moments, which died in the relaxation."]}, "run_times": {"relaxation_and_ground_state": ["The learned potential PET-MAD, first guess at the structure, which DFT may not use (10 atoms): 10 s on 4 vCPUs (Intel Xeon).", "r²SCAN single point, 7 runs (10 atoms): from 10 s (128 k-points, light settings) to 33 s (128 k-points, spin-polarised, light settings) on 4 vCPUs, summing to 2.7 min.", "r²SCAN single point, 5 runs (spin-polarised, light settings): from 13 s to 19 s (both of those: 20 atoms, 64 k-points) on 16 vCPUs, summing to 80 s.", "r²SCAN relaxation, 2 runs (10 atoms, 160 k-points, spin-polarised, 4 steps): 9 to 12 s each on 16 vCPUs.", "r²SCAN single point with band energies (10 atoms, 225 k-points, bands at 109 k-points): 7 s on 16 vCPUs (AMD EPYC).", "Together these used 40 vCPU-minutes."]}}